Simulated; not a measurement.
{"formula": "RhSbS", "space_group": "P2_13", "property": "relaxed structure and formation energy", "method": {"name": "r²SCAN", "program": "our DFT code", "known_error": "On compounds other than oxides and halides in our tests, it missed measured formation enthalpies by 0.06 eV per atom and volumes by 1.6% on average. Its competing phases and elements may have used any of our builds. Put on one zero, their energies agreed within 0.13 meV per atom in nine of ten, but about one magnetic run in fifty ended in another state."}, "notes": ["A learned potential took the relaxation's first steps, and DFT finished it. No distortion of lower symmetry was looked for, except any that an order of spins or orbitals brings, so the crystal may be unstable against one.", "The values with spin–orbit coupling rest on a further run, with no atom moved. All the others leave it out.", "The hull is built from a list of measured and predicted phases of these elements, in the same method. Most of those were relaxed by a learned potential and then loosely by DFT, which in a few left the potential's cell as it was.", "In our tests the cohesive energies of 22 transition metals missed by 0.4 eV per atom on average, and a compound carries its elements' errors in proportion.", "The formation energy is relative to fcc Rh, rhombohedral Sb and orthorhombic S₈."], "caution": "Some of these results are doubtful; see the notes after them.", "structure": {"cell": {"a": 6.07}, "sites": [["Rh", "4a", 0.261, 0.261, 0.261], ["Sb", "4a", 0.6296, 0.6296, 0.6296], ["S", "4a", 0.8674, 0.8674, 0.8674]], "relaxed_in": "r²SCAN", "before_relaxation": {"source": "a calculated one from the Materials Project", "space_group": "P2_13", "cell": {"a": 6.071}, "sites": [["Rh", "4a", 0.2609, 0.2609, 0.2609], ["Sb", "4a", 0.6293, 0.6293, 0.6293], ["S", "4a", 0.8675, 0.8675, 0.8675]]}}, "values": {"formation_energy_eV_per_atom": -0.675, "energy_above_hull_meV_per_atom": 0, "cohesive_energy_eV_per_atom": 4.32, "band_gap_eV": 1.1, "gap_is_direct": false, "least_direct_gap_eV": 1.39, "density_g_per_cm3": 7.63, "volume_Å3_per_atom": 18.63, "magnetic_order": "none", "formation_energy_with_spin_orbit_eV_per_atom": -0.672, "band_gap_with_spin_orbit_eV": 1.04, "least_direct_gap_with_spin_orbit_eV": 1.33, "dimensions_of_bonding": 3, "is_polar": false, "nearest_neighbours_Å": {"Rh–S": 2.47, "Sb–S": 2.5}, "neighbours": {"Rh": "3 S at 2.47 Å and 3 Sb at 2.59 Å", "Sb": "1 S at 2.50 Å and 3 Rh at 2.59 Å [6 more S at 3.41 to 3.44 Å]", "S": "3 Rh at 2.47 Å and 1 Sb at 2.50 Å"}, "shortest_distances_of_other_pairs_Å": {"Sb–Sb": 3.72}, "lowest_mixture_of_other_formulas": [{"formula": "RhSb2", "space_group": "P2_1/c", "share_of_atoms": 0.444, "formation_energy_eV_per_atom": -0.505, "structure_is_from": "the Materials Project"}, {"formula": "Rh2S3", "space_group": "Pbcn", "share_of_atoms": 0.37, "formation_energy_eV_per_atom": -0.626, "structure_is_from": "the Materials Project"}, {"formula": "RhSbS3", "space_group": "Pnma", "share_of_atoms": 0.185, "formation_energy_eV_per_atom": -0.483, "structure_is_from": "Alexandria"}], "energy_above_that_mixture_meV_per_atom": -130}, "measured": ["Measured: density 7.79 g/cm³ (pyrite type, 298 K, ordered, X-ray density)."], "notes_on_the_results": {"notes": ["Through its 3 S, Rh shares corners with 6 Rh (Rh–S–Rh 116°). That count leaves out Sb.", "Only estimates put some other structures of this formula higher, so one may still be lower. They rest partly on a stored DFT result in VASP's r²SCAN+D3, shifted by a fit to the scale of our DFT code's r²SCAN, and partly on a structure that a learned potential relaxed, and DFT didn't. The nearest are in space groups Pca2_1 and Pbca, and are estimated to lie about 10 and 10 meV per atom higher.", "The relaxed crystal is itself among the listed phases, one from the Materials Project, and the Materials Project or the COD lists a sample in its space group.", "No moments survive from a start with parallel spins.", "The band gap is indirect, from a point near k = (0.38, 0.35, 0) to a point near k = (0.2, 0, 0). The least direct gap lies at a point near k = (0.32, 0.28, 0.01). Here k is in the reciprocal axes of the conventional cell.", "Without spin–orbit coupling, a narrow gap in r²SCAN of a compound of Sb, Te, Hg or Tl can be too wide as well as too narrow."]}, "run_times": {"relaxation_and_ground_state": ["Our DFT code, r²SCAN single point, 3 runs (12 atoms): from 5 s (32 k-points) to 12 s (250 k-points) on 4 vCPUs (AMD EPYC), summing to 29 s.", "Our DFT code, r²SCAN relaxation (12 atoms, 54 k-points, 5 steps): 11 s on 4 vCPUs (AMD EPYC).", "Our DFT code, r²SCAN single point with band energies, 4 runs (12 atoms, 54 k-points): from 11 s (bands at 25 k-points) to 17 s (bands at 45 k-points) on 4 vCPUs (AMD EPYC), summing to 51 s.", "Our DFT code, r²SCAN+SOC single point with band energies, 2 runs (12 atoms, 32 k-points, bands at 12 k-points): 10 to 11 s each on 16 vCPUs (AMD EPYC).", "Together these used 12 vCPU-minutes."]}}